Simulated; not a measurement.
{"formula": "MnRh4Ga5", "space_group": "P4/mmm", "property": "Bader charges", "method": {"name": "r²SCAN, with Bader's analysis of the density", "program": "our DFT code", "known_error": "In our tests on over 100 crystals, our DFT code's and VASP's mean charges of an element differed by 0.01 e in the median, and by about 0.3 e at most, in perchlorates, where our DFT code's match a calculation with all the electrons."}, "notes": ["Sites are numbered by element in the order of the structure's list, and are given only where an element's atoms differ by 0.05 e or more.", "A Bader charge is not an oxidation state: in a salt it's usually smaller, and in an alloy it also counts how the atoms share the space.", "Our own script averages the atoms' charges, and gives any maximum of the density on a bond between two like atoms of a non-metal or metalloid to those atoms.", "Electrons between the atoms, as in an electride, count as an atom's unless the density has a maximum there.", "The remaining notes are on the crystal's structure and ground state.", "r²SCAN can give a metal moments that are too large, or that the real one lacks, and can choose the wrong order."], "caution": "The crystal's structure or ground state is in some doubt; see the notes after the results.", "structure": {"cell": {"a": 2.966, "c": 15.515}, "sites": [["Mn", "1a", 0, 0, 0], ["Rh", "2g", 0, 0, 0.2062], ["Rh", "2g", 0, 0, 0.4025], ["Ga", "1d", 0.5, 0.5, 0.5], ["Ga", "2h", 0.5, 0.5, 0.1048], ["Ga", "2h", 0.5, 0.5, 0.3025]], "relaxed_in": "r²SCAN", "starting_structure": "a calculated one from the Alexandria database"}, "values": {"mean_charges_e": {"Mn": 0.3, "Rh": -0.68, "Ga": 0.48}, "charges_of_unlike_sites_e": {"Ga1": 0.68, "Ga2": 0.19, "Ga3": 0.68}, "mean_basin_volumes_Å3": {"Mn": 12.8, "Rh": 16.3, "Ga": 11.7}}, "ground_state": {"method": "r²SCAN", "program": "our DFT code", "energy_above_hull_meV_per_atom": 38, "magnetic_order": "ferromagnetic", "kind_of_order_is_decided_in_this_method": false}, "notes_on_the_results": {"notes": ["The remaining notes are on the crystal's structure and ground state.", "The magnetic order is undecided, since the lowest states are too close to rank with confidence."]}, "run_times": {"this_property": ["Our DFT code, r²SCAN single point with Bader charges (10 atoms, 676 k-points, spin-polarised): 28 s on 16 vCPUs (AMD EPYC)."]}}